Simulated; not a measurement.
{"formula": "Fe5Co", "space_group": "P-1", "property": "relaxed structure and formation energy", "method": {"name": "r²SCAN", "program": "dft", "known_error": "On magnetic metals in our tests, it missed measured formation enthalpies by 0.08 eV per atom and volumes by 2% on average. Its competing phases and elements may have used any of our builds. Put on one zero, their energies agreed within 0.13 meV per atom in nine of ten, but about one magnetic run in fifty ended in another state."}, "notes": ["A learned potential took the relaxation's first steps, and DFT finished it. No distortion of lower symmetry was looked for, except any that an order of spins or orbitals brings, so the crystal may be unstable against one.", "The hull is built from a list of measured and predicted phases of these elements, in the same method. Most of those were relaxed by a learned potential and then loosely by DFT, which in a few left the potential's cell as it was.", "In our tests the cohesive energies of 22 transition metals missed by 0.4 eV per atom on average, and a compound carries its elements' errors in proportion.", "The states at the Fermi level are averaged over about 0.1 eV.", "A label such as Fe1 counts that element's sites, in the structure's order.", "The formation energy is relative to ferromagnetic bcc Fe and ferromagnetic fcc Co (lower in r²SCAN than its usual form).", "r²SCAN puts the magnetic metals Cr, Fe and Co too low in energy beside many of their compounds, so one that has been made can seem unstable, most of all where that element is among its competing phases. In our tests, the formation energies of CoSb, Co₂P, Zr₂Co, HfCo₂, FeGe, FeSi and Cr₃Si lay about 0.1 to 0.2 eV per atom above measured ones, but those of Pt's alloys with Cr or Fe (CrPt₃, FePt, FePt₃ and Fe₃Pt) lay about as far below.", "r²SCAN can give a metal moments that are too large, or that the real one lacks, and can choose the wrong order."], "values": {"formation_energy_eV_per_atom": -0.07, "energy_above_hull_meV_per_atom": 21, "cohesive_energy_eV_per_atom": 4.74, "band_gap_eV": 0.0, "states_at_fermi_level_per_eV_per_atom": 0.53, "unenhanced_sommerfeld_coefficient_mJ_per_K2_per_mol_of_atoms": 1.26, "density_g_per_cm3": 8.11, "volume_Å3_per_atom": 11.54, "magnetic_order": "ferromagnetic", "kind_of_order_is_decided_in_this_method": true, "net_moment_μB_per_formula_unit": 14.99, "dimensions_of_bonding": 3, "is_polar": false, "nearest_neighbours_Å": {"Fe–Co": 2.45, "Fe–Fe": 2.45}, "neighbours": {"Fe1": "10 Fe (4 at 2.46, 2 at 2.48 and 4 at 2.83 Å) and 4 Co (2 at 2.46 and 2 at 2.85 Å)", "Fe2": "2 Co at 2.45 and 2.85 Å and 12 Fe (7 at 2.45 to 2.50 and 5 at 2.83 to 2.87 Å)", "Fe3": "2 Co at 2.45 and 2.85 Å and 12 Fe (7 at 2.45 to 2.48 and 5 at 2.83 to 2.88 Å)", "Co": "12 Fe (4 at 2.45, 2 at 2.46 and 6 at 2.85 Å) and 2 Co at 2.48 Å"}, "lowest_mixture_of_other_formulas": [{"formula": "Fe4Co", "space_group": "I4/mmm", "share_of_atoms": 0.833, "formation_energy_eV_per_atom": -0.109, "structure_is_from": "Alexandria"}, {"formula": "Fe", "share_of_atoms": 0.167}], "energy_above_that_mixture_meV_per_atom": 21}, "structure": {"cell": {"a": 2.48, "b": 4.712, "c": 6.185, "alpha": 78.11, "beta": 82.28, "gamma": 79.74}, "sites": [["Fe", "1a", 0, 0, 0], ["Fe", "2i", 0.1727, 0.1679, 0.3312], ["Fe", "2i", 0.3393, 0.3335, 0.6679], ["Co", "1e", 0.5, 0.5, 0]], "relaxed_in": "r²SCAN", "before_relaxation": {"source": "a calculated one from the Alexandria database", "space_group": "P-1", "cell": {"a": 2.463, "b": 4.72, "c": 6.204, "alpha": 78.04, "beta": 82.33, "gamma": 79.94}, "sites": [["Fe", "1a", 0, 0, 0], ["Fe", "2i", 0.1694, 0.1668, 0.3321], ["Fe", "2i", 0.3359, 0.333, 0.6672], ["Co", "1e", 0.5, 0.5, 0]]}}, "repeats": [{"of": "relaxation and ground state", "report": ["It gave no result. It was stopped before it finished."], "run_times": {"this_calculation": ["The learned potential PET-OMat, finite-difference Hessian to precondition DFT's relaxation, 5 runs: from 10 s (12 atoms) to 14 s (6 atoms) on 4 vCPUs (AMD EPYC), summing to 55 s."]}}], "notes_on_the_results": {"notes": ["Another structure of this formula, one from Alexandria in space group Cmmm, lies 16 meV per atom below the crystal. That structure has a formation energy of −0.086 eV per atom and 11.5 Å³ per atom, and is listed with 6 atoms in its primitive cell. On its own mesh of k-points, that structure's gap is zero in r²SCAN."]}, "run_times": {"relaxation_and_ground_state": ["The learned potential PET-OMat, first guess at the structure, which DFT may not use (6 atoms): 10 s on 4 vCPUs (AMD EPYC).", "r²SCAN single point, 2 runs (6 atoms): 13 s (140 k-points, spin-polarised) and 15 s (490 k-points, light settings) on 4 vCPUs (AMD EPYC).", "r²SCAN single point, 37 runs (spin-polarised): from 9 s (6 atoms, 490 k-points, light settings) to 32 s (12 atoms, 720 k-points) on 16 vCPUs, summing to 9.6 min.", "r²SCAN relaxation, 8 runs (spin-polarised): from 24 s (6 atoms, 576 k-points, 6 steps) to 59 s (6 atoms, 576 k-points, 15 steps) on 16 vCPUs (AMD EPYC), summing to 5.7 min.", "r²SCAN single point with band energies, 3 runs (6 atoms, 1,320 k-points, spin-polarised): from 26 s (bands at 496 k-points) to 34 s (bands at 497 k-points) on 16 vCPUs (AMD EPYC), summing to 90 s.", "Together these used 4.5 vCPU-hours."]}}